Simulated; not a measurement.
{"material": "amorphous Si₇₀P₁₆Mg₁₄ oxide", "nominal_atomic_percent": {"Mg": 4.76, "O": 65.99, "P": 5.44, "Si": 23.81}, "how_its_cells_were_made": "The learned potential PET-MAD-S 1.6 cooled 6 melts of about 100 atoms (starting temperature 3600 to 4400 K) at 79 to 96 K/ps, with its pressure corrected to DFT's, to 45% of their starting temperature, and then to 300 K in a few ps. VASP, in r²SCAN+rVV10 without spin, then relaxed each glass's atoms and volume at 0 K. Springs kept the hot anions from pairing. So fast a quench leaves more disorder than a real glass has, and the composition may really crystallise or unmix.", "cell": "Number 3 of 6. One cell's values scatter about the glass's.", "atoms_in_the_cell": {"Mg": 5, "O": 63, "P": 4, "Si": 24}, "structure": {"method": "A learned potential's quench, last relaxed in r²SCAN+rVV10 by our DFT code.", "cubic_cell_side_angstrom": 11.169, "positions_angstrom": {"Mg": [[8.09, 9.79, 2.85], [6.45, 11.13, 4.69], [10.42, 2.44, 4.26], [0.6, 11.12, 6.38], [7.5, 3.48, 6.59]], "O": [[6.13, 10.27, 2.84], [3.34, 2.47, 5.86], [10.39, 9.91, 5.5], [8.19, 3.45, 8.41], [8.87, 8.16, 2.49], [7.97, 4.09, 0.79], [1.61, 1.12, 1.41], [9.62, 1.58, 9.65], [5.71, 6.14, 4.8], [3.18, 3.09, 1.86], [3.75, 9.01, 9.34], [9.12, 2.96, 2.86], [5.38, 11.03, 9.79], [4.67, 0.55, 4.92], [1.42, 9.7, 1.11], [5.55, 3.6, 6.81], [6.69, 2.27, 2.07], [7.48, 1.67, 4.61], [7.72, 5.64, 6.47], [2.59, 1.39, 3.82], [9.46, 5.58, 2.21], [2.47, 7.0, 8.43], [7.12, 4.17, 3.94], [5.39, 6.17, 7.58], [10.67, 3.68, 0.81], [9.69, 10.88, 2.9], [6.53, 8.03, 6.3], [8.97, 6.91, 8.49], [3.44, 9.59, 2.92], [5.3, 3.8, 0.42], [3.18, 5.47, 0.92], [7.29, 1.0, 8.32], [2.45, 0.14, 6.03], [0.33, 4.03, 4.91], [10.37, 5.45, 6.75], [6.48, 8.22, 8.89], [0.15, 0.07, 10.59], [3.03, 3.44, 8.2], [8.48, 7.0, 0.16], [4.54, 6.74, 9.96], [7.16, 2.11, 10.58], [7.88, 9.82, 4.84], [0.11, 0.84, 4.67], [4.85, 4.84, 2.81], [9.5, 3.19, 5.99], [8.36, 9.53, 7.39], [4.62, 1.43, 7.91], [10.93, 0.11, 8.08], [4.21, 0.67, 1.85], [5.85, 10.33, 7.31], [0.99, 1.92, 9.27], [2.48, 7.65, 10.91], [4.67, 9.59, 0.65], [0.9, 9.64, 3.64], [1.97, 7.49, 2.3], [9.81, 5.17, 10.09], [9.3, 7.65, 5.92], [1.13, 4.36, 9.82], [0.61, 6.03, 0.56], [0.48, 3.47, 7.35], [6.96, 6.33, 2.36], [7.01, 5.74, 9.69], [2.81, 11.09, 10.54]], "P": [[3.23, 7.54, 9.55], [3.29, 1.06, 5.19], [10.97, 0.91, 9.33], [10.75, 4.06, 6.21]], "Si": [[2.06, 6.62, 0.94], [6.81, 9.04, 7.53], [11.16, 4.81, 10.88], [6.73, 3.06, 0.63], [6.27, 6.44, 6.26], [8.45, 6.83, 1.81], [4.23, 2.85, 7.2], [4.7, 10.3, 2.13], [9.34, 4.08, 1.66], [5.88, 6.69, 9.04], [1.93, 9.1, 2.54], [8.57, 6.19, 9.93], [1.51, 11.08, 0.33], [6.19, 5.42, 3.44], [4.14, 4.31, 1.47], [8.07, 2.13, 9.21], [7.52, 2.68, 3.41], [8.94, 9.24, 5.87], [1.49, 3.36, 8.62], [10.79, 10.62, 3.98], [2.94, 1.57, 2.24], [9.1, 6.45, 6.95], [5.77, 0.42, 8.34], [4.16, 10.19, 10.41]]}}, "density": {"method": "The volume that VASP's r²SCAN+rVV10 gave after the learned potential's quench.", "known_error": "It was 4% from the measured density (root mean square) in 45 oxide glasses and dense films.", "g_per_cm3": 2.3}, "thermal_conductivity": {"method": "Calculated by the harmonic theory of Allen and Feldman, in r²SCAN+rVV10 without spin, by our plane-wave PAW DFT code. That relaxed the cell's atoms again at its volume, to 0.003 eV/Å, and found its force constants by perturbation theory, at 500 eV and Γ. They were interpolated to 4×4×4 wavevectors, with the long-ranged forces of the Born charges. A mode's diffusivity sums its couplings to the others by the heat flux, and we gave that sum's delta function a Gaussian's standard deviation of 1.6 meV, which is four spacings of the lower half of the modes. The modes have Bose–Einstein statistics, and the structure is frozen at every temperature. Anharmonicity, the long free paths of sound waves, any electrons' heat and a film's interfaces are left out.", "known_error": "It usually reads low, and it failed its check on films. For about 55 bulk oxide glasses at room temperature, it gave a median 0.8 of the measured value, and 0.65 to 1.1 for eight in ten. About a quarter of those were measured as diffusivities, which we multiplied by our own heat capacities. For 19 oxide and nitride films the median was 0.8 too, but that range was 0.5 to 1.6, and it predicted the changes between one laboratory's films no better than assuming none. In–Zn and In–Ga–Zn oxides read 0.45 to 0.75, and no oxide of Hf or Zr could be checked. Other temperatures are nearly unchecked, and the cold values can be much lower still, as Si₃N₄'s was at 100 K.", "cautions": ["Some of these results are doubtful; see the notes after them."], "at_300_k_w_per_m_k": 0.829, "along_x_y_and_z_at_300_k_w_per_m_k": [0.892, 0.749, 0.845], "by_temperature_w_per_m_k": {"100 K": 0.419, "150 K": 0.58, "200 K": 0.691, "250 K": 0.77, "300 K": 0.829, "400 K": 0.91, "500 K": 0.961, "600 K": 0.995}, "notes_on_the_results": {"cautions": ["In this cell, some interpolated modes away from Γ are imaginary, and are left out."]}}, "dielectric_response": {"method": "Perturbation theory in r²SCAN+rVV10 by our DFT code, on a shifted 2×2×2 mesh, with the ions' part from the harmonic modes at Γ. One soft mode can dominate that part in a cell.", "known_error": "These weren't themselves checked against measurements. In 356 oxide cells both constants were a median 2% above those of a method in VASP, whose static constant erred by about 25% against measured oxides. That one was 1.6 to 1.8 times too high for five of nine films with much La or Zr, and only 0.4 to 0.6 of the four highest measured constants, those of Nb₂O₅, SrTa₂O₆, LaLuO₃ and a bismuth borate.", "electronic_dielectric_constant": 2.19, "static_dielectric_constant": 4.67, "mean_born_charges_e": {"Mg": 1.99, "O": -1.58, "P": 3.38, "Si": 3.16}}, "run_times": ["r²SCAN+rVV10 relaxation, perturbation theory with a field and Allen–Feldman sums in our DFT code (96 atoms): 410 s on 16 vCPUs (AMD EPYC)."]}